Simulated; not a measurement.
{"formula": "Tm2AlSi2", "space_group": "Immm", "property": "electron–phonon coupling and superconductivity", "method": {"name": "Harmonic phonons and their coupling to the electrons by linear response in r²SCAN, without spin–orbit coupling, and then the isotropic Eliashberg equations, with an assumed μ* of 0.13, the conventional value (arXiv:cond-mat/9604124), which we take at the phonons' root mean square energy", "program": "our DFT code", "known_error": "In our tests on 39 superconductors it gave 0.3 to 5.5 times the measured transition temperature, and typically 1.3 times, on 20 its λ was typically 1.5 times the value inferred from experiment, and a few metals that hardly superconduct, or don't, got transitions of up to 12 K, but no crystal in those tests has 4f moments."}, "notes": ["The mesh of phonons stands for a supercell 12 Å wide. The electrons' smearing of 0.4 eV, with which the phonons were calculated, can hide a weak charge-density wave. For the sums over the Fermi surface, the phonons and their coupling were interpolated onto a much denser mesh.", "The 4f moments of Tm, which would break the pairs and could remove any transition, are left out.", "Our own script gets the gap at 0 K, which is Δ and not 2Δ, from the isotropic transition by Mitrović's fit, the coherence length from that gap, and the penetration depth from λ and the plasma energy, as means over directions for a crystal without defects.", "The remaining notes are on the crystal's structure and ground state.", "Tm is calculated as trivalent, with its 4f electrons held in the core, so their moment and levels are left out. Its PAW file is pslibrary's, regenerated with an added f projector that was set by agreement with VASP."], "caution": "Some of these results are doubtful; see the notes after them.", "values": {"electron_phonon_coupling_lambda": 0.46, "lambda_by_the_element_that_moves": {"Tm": 0.19, "Al": 0.09, "Si": 0.17}, "three_lowest_branches_share_of_lambda_percent": 22, "most_strongly_coupled_share_of_the_zone_that_gives_half_of_lambda_percent": 30, "superconducting_temperature_without_4f_moments_K": 0.91, "superconducting_temperature_at_other_mu_star_without_4f_moments_K": {"0.10": 1.8, "0.16": 0.4}, "superconducting_temperature_anisotropic_without_4f_moments_K": 1.3, "superconducting_temperature_by_mcmillans_formula_without_4f_moments_K": 1.1, "superconducting_temperature_by_allen_and_dynes_formula_without_4f_moments_K": 1.1, "superconducting_gap_without_4f_moments_meV": 0.14, "gap_spread_without_4f_moments_percent": 56, "london_penetration_depth_without_4f_moments_nm": 55, "coherence_length_without_4f_moments_nm": 540, "sommerfeld_coefficient_with_phonon_enhancement_mJ_per_K2_per_mol_of_formula_units": 8.8, "states_of_both_spins_at_fermi_level_per_eV_per_atom": 0.51, "plasma_energy_eV": 4.3, "root_mean_square_fermi_speed_1e6_m_per_s": 0.52, "coupling_weighted_logarithmic_mean_phonon_energy_meV": 21, "coupling_weighted_root_mean_square_phonon_energy_meV": 28, "lambda_times_mean_square_phonon_energy_meV2": 360, "phonon_energy_below_which_half_of_lambda_lies_meV": 23, "highest_phonon_energy_meV": 51}, "structure": {"cell": {"a": 4.026, "b": 5.65, "c": 8.534}, "sites": [["Tm", "4i", 0, 0, 0.2893], ["Al", "2b", 0, 0.5, 0.5], ["Si", "4g", 0, 0.2893, 0]], "relaxed_in": "r²SCAN", "starting_structure": "a measured one from the Crystallography Open Database"}, "ground_state": {"method": "r²SCAN", "program": "our DFT code", "energy_above_hull_meV_per_atom": 0, "magnetic_order_without_4f_moments": "none"}, "notes_on_the_results": {"notes": ["The density of states is averaged over much less than 0.1 eV, and a mean over that range differs from it.", "The anisotropic transition temperature is from equations that let the gap vary over the Fermi surface, and follow the density of states away from the Fermi level. At a quarter of that temperature, the middle 90% of the states at the Fermi level have gaps of 0.14 to 0.25 meV, a spread of 56% of their mean.", "With an eighth of the points on the mesh for the Fermi surface, λ comes out 2% higher, and the transition within 0.1 K. The full mesh's density of states is within 3% of the converged one. The phonons' own mesh wasn't refined. At q = (0, 0.5, 0.5) and q = (0.5, 0, 0.5) in the reciprocal axes of the cell that is given, where a distortion would double the primitive cell, the phonons are merely interpolated, so an instability there could be missed."]}, "run_times": {"this_property": ["Our DFT code, r²SCAN single point, 2 runs (5 atoms): 6 s (96 k-points) and 14 s (864 k-points) on 4 vCPUs (Intel Xeon).", "Our DFT code, r²SCAN relaxation (5 atoms, 576 k-points, 4 steps): 8 s on 16 vCPUs (Intel Xeon).", "Our DFT code, r²SCAN DFPT electron–phonon coupling with its ground state, Boltzmann resistivity and Eliashberg equations (5 atoms, 432 k-points, 16-point q-mesh, 8,192-point fine k- and q-mesh): 1.9 h on 16 vCPUs (Intel Xeon).", "Together these used 30 vCPU-hours."]}}